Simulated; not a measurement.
{"title": "Next cycle's ligand exchange, on α-cristobalite SiO₂(101) with 4.9 single silanols per nm²: first InMe₃ binds at O–H and loses Me as CH₄; then H₂O replaces the grafted group's Me with OH, releasing CH₄ (twice); and in this step Zr(NMe₂)₄ binds at the grafted group's O–H and loses NMe₂ as HNMe₂", "sort": "next cycle's ligand exchange", "process": "Steps of this sort occur in a precursor's half-cycle of atomic layer deposition. These molecules and this surface are one of many combinations that were calculated for comparison, and need not be a working process.", "equation": "In–O–H* + Zr(NMe₂)₄ → In–O–Zr(NMe₂)₃* + HNMe₂", "notation": "A star marks what is bound to the surface. The atoms before a grafted atom count the surface's hydrogens that its ligands have taken, and it may be bonded to more. Me is methyl and NMe₂ is dimethylamido.", "surface": "α-cristobalite SiO₂(101) with 4.9 single silanols per nm², carrying the product of O–H* + InMe₃ → O–InMe₂* + CH₄, and then of O–InMe₂* + H₂O → O–InMe(OH)* + CH₄, and then of O–InMe(OH)* + H₂O → O–In(OH)₂* + CH₄. Its In atom is bonded to one O and one OH of the face's own", "molecules": ["InMe₃, trimethylindium (TMIn)", "H₂O, water", "Zr(NMe₂)₄, tetrakis(dimethylamido)zirconium (TDMAZ)", "HNMe₂, dimethylamine"], "series": [{"series": "on α-cristobalite SiO₂(101) with 4.9 single silanols per nm²: first InMe₃ binds at O–H and loses Me as CH₄; then H₂O replaces the grafted group's Me with OH, releasing CH₄ (twice); and in this step M(NMe₂)₄ binds at the grafted group's O–H and loses NMe₂ as HNMe₂", "what_changes": "the central atom M", "here": "Zr"}, {"series": "on α-cristobalite SiO₂(101) with 4.9 single silanols per nm²: first InMe₃ binds at O–H and loses Me as CH₄; then H₂O replaces the grafted group's Me with OH, releasing CH₄ (twice); and in this step ZrL₄ binds at the grafted group's O–H and loses L as HL", "what_changes": "the ligand L", "here": "NMe₂"}, {"series": "on α-cristobalite SiO₂(101) with 4.9 single silanols per nm², at a grafted M–OH: Zr(NMe₂)₄ binds at O–H and loses NMe₂ as HNMe₂", "what_changes": "the hydroxide or amide that is grafted beneath", "here": "In(OH)₂"}], "method": {"slab": "The slab was cut from the bulk crystal, with two sheets of tetrahedra. Its lowest layers are held at the bulk's places, and their cut bonds are capped with H. Its top was annealed with the learned potential PET-MAD-S 1.6, and r²SCAN+rVV10 then chose among several forms. The cell has r²SCAN+rVV10's own lattice constants. For this record DFT relaxed all but the 40 held atoms of the slab's 116 (InSi₃₂H₁₇O₆₆), in a periodic cell of 12.86 by 12.86 Å at 99° (1.63 nm²) that is 27.5 Å high. Any DFT that went into making the slab beforehand, as for its lattice constants, was done in our DFT code, another plane-wave PAW code.", "dft": "Plane-wave PAW DFT in VASP 6.6.1, with a cutoff of 500 eV, the Γ point alone, Gaussian smearing of 0.01 eV and a dipole correction. Each gas is one molecule in a box, at the same cutoff. The PAW datasets are VASP's C_GW_new, H_GW, In_d, N_GW_new, O_GW_new, Si and Zr_sv_GW, whose projectors are applied in real space on slabs. Structures were converged on r²SCAN+rVV10's own forces, to 0.03 eV/Å unless a doubt says otherwise, by our optimiser, in which a learned potential only chooses the next point. Each energy is then a single point from a fresh start, with its total moment held at a whole number. Where a closed shell on a slab had orbitals that polarise easily, or a narrow gap, a start with opposed moments was tried too, and a triplet if that won, if the gap was narrow or, in r²SCAN+rVV10, if one atom had filled and empty levels close together. A molecule with a small gap was tried at other total moments. Other methods began from r²SCAN+rVV10's moments, and on a slab kept an open shell's total. The lowest state is given, and that search can miss a lower one. The values in HSE06-D3(BJ), rev-vdW-DF2 and RPBE are such single points on r²SCAN+rVV10's structures, and not those methods' own minima or saddles. RPBE has no dispersion term, so can put a state that dispersion binds, as it does a large adsorbed molecule, far too high. Short launches in RPBE start each run, seed its spins, and print the charges of r²SCAN+rVV10's orbitals, which they then hold still. Their energies and forces, of which VASP can warn, aren't used.", "search": "Paths were searched with the potential PET-MAD (PET-MAD-S 1.6, learned from r²SCAN without spin), with D3(BJ) added. From 4 choices of reacting atoms it relaxed 288 poses with the bonds half made, tried to climb from 33 of them to saddles, and drove the bonds from 20 other starts, and found 49 paths, repeats included. A second learned potential made 192 further searches for saddles and relaxed 200 poses of the adsorbed gas. The path that is given began as the second potential's proposal. 10 of the lowest paths were then tried in DFT. The record gives one that runs downhill from the gas if there is one, and otherwise the lowest, preferring those without side reactions. Each saddle has a negative curvature in DFT, and was followed down on both sides. A lower path, or another reaction altogether, may exist. Any barrier between the gas and the path's start wasn't searched for in DFT.", "zero_point_terms": "They are harmonic, from the vibrations of 16 atoms at and around the reacting bonds, with all the others held. Each is for r²SCAN+rVV10's own states, and needn't suit a method whose value is between others. None is given for a value whose free molecule isn't wholly among those atoms. DFT's are from central differences of 0.03 Å, which soften the turning of an X–H, so that a free H₂'s or HF's reads up to about 200i cm⁻¹. "}, "known_errors": ["This sort of step missed our check against measurements. Against 4 measured apparent activation energies, of silanes with silica's OH and of water with Al–CH₃, with zero-point terms added, r²SCAN+rVV10 was off by 0.27 eV on average (31% of their mean size), and too low in 2. On the same structures the error was 0.26 eV (30%) in HSE06-D3(BJ), 0.28 eV (33%) in rev-vdW-DF2, 0.48 eV (56%) in RPBE. Of 5 differences over 0.3 eV between those cases, r²SCAN+rVV10 had the right sign in 3, and was off by 0.45 eV (55%) on average. One reference was measured in supercritical CO₂, and one is our slope through two measured rates. No barrier of a metal precursor, or on a nitride, was checked. As a rough test of energies, one molecule's ligand exchanges in r²SCAN+rVV10 released this share of a whole cycle's measured heat, which includes the film's condensation: 72% for Al₂O₃. These checks, and any counts of repeated searches, are from calculations in our DFT code, another code. On our DFT code's structures for 81 cases, VASP's barriers and energies differed from that code's by a mean 0.016 eV in r²SCAN+rVV10 (1.4% of their mean size), by 0.009 eV or less in HSE06-D3(BJ) and RPBE (under 1%), and by 0.031 eV in rev-vdW-DF2 (3%). In the 38 quickest of 64 cases that were repeated whole, r²SCAN+rVV10's values differed by a median 0.013 eV (1%). But three of those searches ended with another path or site, and had values up to fourfold, or 1.5 eV, apart.", "In 97 random steps of this kind, searched with one potential, a second search with twice the tries found a path more than 0.1 eV lower, or one with no barrier, in 16, where barriers averaged 0.9 eV. Three slower ones hadn't ended, and neither search can find a mechanism that wasn't among its routes.", "In our DFT code, a finer k-mesh moved barriers and reaction energies by under 0.01 eV on average (under 1%), and by 0.17 eV at most.", "Energies are electronic ones, extrapolated to no smearing, with no zero-point, thermal or entropy terms and no spin–orbit coupling. They hold for this slab and coverage, and the slab's size wasn't varied for this case."], "doubts": ["Some of these results are doubtful; see the notes after them."], "reacting_bonds": {"site_and_mechanism": "at an OH bonded to one In, with that group's own hydrogen", "bonds_to_form": ["H113–N119", "Zr117–O111"], "bonds_to_break": ["O111–H113"], "bonds_free_to_break_or_stay": ["Zr117–N119"]}, "outcome": "One saddle was found on the path. The path's largest rise is from the path's end to the products apart.", "values": [{"quantity": "barrier", "definition": "The energy of the saddle less that of the adsorbed complex. The path itself starts 0.16 eV above the latter, and no barrier between those two was calculated.", "eV": null}, {"quantity": "saddle's energy from the gas", "definition": "The energy of the saddle less that of the reactants apart. It's negative where the saddle lies below the gas's level.", "eV": null}, {"quantity": "reverse barrier", "definition": "The energy of the saddle less that of the path's end.", "eV": null}, {"quantity": "largest rise", "definition": "Each method's own largest rise from one state to a later one, between the reactants and the products, among the states that it calculated. In r²SCAN+rVV10 it's from the path's end to the products apart.", "eV": {"r²SCAN+rVV10": 1.46, "HSE06-D3(BJ)": 1.38, "rev-vdW-DF2": 1.35, "RPBE": 0.28}, "agreement": "The slab's 3 methods with dispersion span 0.11 eV, or 8% of r²SCAN+rVV10's value.", "zero_point_term_to_add_eV": {"r²SCAN+rVV10": -0.09}}, {"quantity": "adsorption energy", "definition": "The energy of the adsorbed complex less that of the reactants apart. It's negative where the gas binds, before it reacts. Only places near the reacting sites were searched.", "eV": {"r²SCAN+rVV10": -2.35, "HSE06-D3(BJ)": -2.2, "rev-vdW-DF2": -2.06, "RPBE": -0.32}, "agreement": "The slab's 3 methods with dispersion agree on the sign, and span 0.29 eV, or 12% of r²SCAN+rVV10's value. RPBE, without dispersion, has the same sign as r²SCAN+rVV10."}, {"quantity": "reaction energy", "definition": "The energy of the products apart less that of the reactants apart. It's negative where the step releases energy. The surface after was relaxed from this path's end, and may not be in its lowest form.", "eV": {"r²SCAN+rVV10": -1.51, "HSE06-D3(BJ)": -1.5, "rev-vdW-DF2": -1.36, "RPBE": -0.94}, "agreement": "The slab's 3 methods with dispersion agree on the sign, and span 0.15 eV, or 10% of r²SCAN+rVV10's value. RPBE, without dispersion, has the same sign as r²SCAN+rVV10."}, {"quantity": "reaction energy to the lowest product found", "definition": "The same equation's energy, to the lowest product of a separate search over sites and conformers, which a learned potential proposed and DFT relaxed. No path to that product was calculated. This case's series take this value. Its route or site, before it relaxed: at an OH on In, with the proton of a neighbour, an OH bonded to one In and one Si, with the protons on and beside the graft free to move. In it O97 is bonded to H101, Si73 and Zr117; H101 is bonded to O97; O104 is bonded to Si81, In110 and Zr117; O105 is bonded to H112 and Si82; O111 is bonded to H113 and In110; H112 is bonded to O105; H113 is bonded to O111; O114 is bonded to H116, Zr117 and In110; H116 is bonded to O114; Zr117 is bonded to N137, N146, O114, N128, O97 and O104. It's the lower of the two in r²SCAN+rVV10, but in RPBE the product of the plain reaction energy lies lower.", "eV": {"r²SCAN+rVV10": -2.67, "HSE06-D3(BJ)": -2.5, "rev-vdW-DF2": -2.36, "RPBE": -0.8}, "agreement": "The slab's 3 methods with dispersion agree on the sign, and span 0.31 eV, or 12% of r²SCAN+rVV10's value. RPBE, without dispersion, has the same sign as r²SCAN+rVV10."}, {"quantity": "reaction energy before anything leaves", "definition": "The energy of the path's end less that of the reactants apart.", "eV": {"r²SCAN+rVV10": -2.98, "HSE06-D3(BJ)": -2.88, "rev-vdW-DF2": -2.71, "RPBE": -1.22}, "agreement": "The slab's 3 methods with dispersion agree on the sign, and span 0.27 eV, or 9% of r²SCAN+rVV10's value. RPBE, without dispersion, has the same sign as r²SCAN+rVV10."}, {"quantity": "desorption energy of what leaves", "definition": "The energy of the products apart less that of the path's end. It includes the surface's relaxation afterwards, and no barrier to it was searched for.", "eV": {"r²SCAN+rVV10": 1.46, "HSE06-D3(BJ)": 1.38, "rev-vdW-DF2": 1.35, "RPBE": 0.28}, "agreement": "The slab's 3 methods with dispersion agree on the sign, and span 0.11 eV, or 8% of r²SCAN+rVV10's value. RPBE, without dispersion, has the same sign as r²SCAN+rVV10.", "zero_point_term_to_add_eV": {"r²SCAN+rVV10": -0.09}}], "notes": ["In the search for the lowest product the protons around the graft could move. So its bridging O usually keeps an H, with a neighbouring group having lost one instead, and the graft can gain a further bond to the surface. The equation shows neither.", "No rate is given, since the barrier or the vibrations that were calculated don't support one.", "HSE06-D3(BJ)'s exact exchange is on VASP's coarser grid (PRECFOCK = Fast). "], "states": {"about": "All of these are r²SCAN+rVV10's, unless a key names another method. An atom's number is its place in the cell, and a bonded neighbour is any atom within about 1.3 times the sum of the covalent radii, which at a saddle can be a mere contact. Energies count from the surface before the step, with any arriving gas far away. An imaginary wavenumber is from DFT's curvature along a direction that the optimiser's model gave, so its size is roughly a lower limit. Stiff vibrations are the harmonic ones above 1300 cm⁻¹, of the atoms around the reacting bonds alone. A slab's gap and edges are those of the whole thin slab at its k-points, surface states and underside included, so they aren't the material's own. Where a molecule has no bound empty level, its LUMO is a state of its box. The dipole is the whole cell's, and is positive where its positive end is on top. Bader's charges are from VASP's smooth valence density, in basins that critic2 found, and in tests lay up to 0.23 e from those of our DFT code (about 6% of Si's, and 10% of H's). ", "in_order": [{"state": "the surface before the step", "is": "a minimum", "lengths_Å": {"O111–H113": 0.96}, "stiff_vibrations_per_cm": [3817], "bonded_neighbours_Å": {"O111": "H113 0.96, In110 2.00", "H113": "O111 0.96"}, "bader_charges_e": {"O111": -1.26, "H113": 0.64}, "gap_eV": {"r²SCAN+rVV10": 5.02, "HSE06-D3(BJ)": 6.17}, "band_edges_from_the_vacuum_eV": {"r²SCAN+rVV10": {"highest_filled": -7.62, "lowest_empty": -2.6}, "HSE06-D3(BJ)": {"highest_filled": -8.52, "lowest_empty": -2.35}}, "dipole_e_Å": 0.24}, {"state": "the arriving gas", "is": "a molecule of ZrC₈H₂₄N₄", "lengths_Å": {"Zr117–N119": 2.06}, "bonded_neighbours_Å": {"Zr117": "N137 2.06, N119 2.06, N146 2.06, N128 2.06", "N119": "C120 1.44, C118 1.45, Zr117 2.06"}, "bader_charges_e": {"Zr117": 2.34, "N119": -1.3}, "homo_lumo_gap_eV": {"r²SCAN+rVV10": 4.11, "HSE06-D3(BJ)": 4.74}}, {"state": "the adsorbed complex", "is": "a minimum off the path, the lowest that was found with the gas whole, which may lie at another site", "energy_eV": -2.35, "lengths_Å": {"Zr117–N119": 2.03, "Zr117–O114": 2.3, "Zr117–In110": 3.09}, "bonded_neighbours_Å": {"In110": "O98 2.04, O111 2.06, O114 2.22, O104 2.40, N137 2.28, N146 2.54", "O114": "H116 0.97, In110 2.22, Zr117 2.30", "Zr117": "N119 2.03, N128 2.08, N146 2.13, N137 2.27, O114 2.30, C120 2.82", "N119": "C118 1.45, C120 1.45, Zr117 2.03"}, "bader_charges_e": {"In110": 1.89, "O114": -1.33, "Zr117": 2.38, "N119": -1.3, "sum over the atoms from the gas": 0.29}, "gap_eV": {"r²SCAN+rVV10": 3.43, "HSE06-D3(BJ)": 4.3}, "dipole_e_Å": 0.84, "other_bonds_since_the_reactants": "In110–N137, In110–N146 and O114–Zr117 formed"}, {"state": "the path's start", "is": "a minimum", "energy_eV": -2.2, "lengths_Å": {"H113–N119": 2.72, "Zr117–O111": 2.18, "O111–H113": 0.97, "Zr117–N119": 2.07}, "other_bonds_since_the_reactants": "In110–N146 formed"}, {"state": "the saddle", "is": "a saddle", "lengths_Å": {"H113–N119": 1.5, "Zr117–O111": 2.14, "O111–H113": 1.1, "Zr117–N119": 2.21}, "angles_deg": {"O111–H113–N119": 141, "Zr117–N119–H113": 70, "H113–O111–Zr117": 79, "N119–Zr117–O111": 69}, "imaginary_wavenumber_per_cm": 549, "bonded_neighbours_Å": {"O111": "H113 1.10, Zr117 2.14, In110 2.15", "H113": "O111 1.10, Zr117 2.21", "Zr117": "N128 2.02, N137 2.04, N119 2.21, N146 2.34, O111 2.14, H113 2.21, C127 2.81", "N119": "C120 1.46, C118 1.46, Zr117 2.21"}, "bader_charges_e": {"O111": -1.32, "H113": 0.6, "Zr117": 2.39, "N119": -1.28}, "gap_eV": {"r²SCAN+rVV10": 3.25, "HSE06-D3(BJ)": 4.19}, "dipole_e_Å": 1.08, "other_bonds_since_the_reactants": "In110–N146 formed"}, {"state": "the path's end", "is": "a minimum", "energy_eV": -2.98, "lengths_Å": {"H113–N119": 1.02, "Zr117–O111": 1.94, "O111–H113": 2.55, "Zr117–N119": 2.41}, "bonded_neighbours_Å": {"O111": "Zr117 1.94, In110 2.12", "H113": "N119 1.02", "Zr117": "O111 1.94, N128 2.05, N137 2.06, N146 2.36, N119 2.41", "N119": "H113 1.02, C120 1.47, C118 1.48, Zr117 2.41"}, "bader_charges_e": {"O111": -1.24, "Zr117": 2.39, "N119": -1.21}, "gap_eV": {"r²SCAN+rVV10": 3.8, "HSE06-D3(BJ)": 4.65}, "dipole_e_Å": 0.98, "other_bonds_since_the_reactants": "In110–N146 formed"}, {"state": "the surface after the step", "is": "a minimum", "lengths_Å": {"Zr117–O111": 1.91}, "bonded_neighbours_Å": {"O111": "Zr117 1.91, In110 2.12", "Zr117": "O111 1.91, N137 2.04, N128 2.05, N146 2.22"}, "bader_charges_e": {"O111": -1.22, "Zr117": 2.35}, "gap_eV": {"r²SCAN+rVV10": 3.67, "HSE06-D3(BJ)": 4.59}, "band_edges_from_the_vacuum_eV": {"r²SCAN+rVV10": {"highest_filled": -5.17, "lowest_empty": -1.5}, "HSE06-D3(BJ)": {"highest_filled": -5.8, "lowest_empty": -1.22}}, "dipole_e_Å": 1.19, "other_bonds_since_the_reactants": "In110–N146 formed"}, {"state": "the leaving gas", "is": "a molecule of C₂H₇N", "lengths_Å": {"H113–N119": 1.01}, "bonded_neighbours_Å": {"H113": "N119 1.01", "N119": "H113 1.01, C120 1.45, C118 1.45"}, "bader_charges_e": {"H113": 0.39, "N119": -1.14}, "homo_lumo_gap_eV": {"r²SCAN+rVV10": 5.13, "HSE06-D3(BJ)": 5.61}}]}, "structures": {"about": "Positions in Å of the reacting groups and the atoms that hold them, with the vacuum along +z. The slab is periodic in its plane, so two bonded atoms may be printed a cell apart. The minima and saddles are r²SCAN+rVV10's.", "the path's start": "In110 2.76 11.23 15.23; O111 3.04 13.42 15.28; H113 3.59 13.85 14.61; Zr117 3.61 13.82 17.34; C118 4.47 16.81 16.50; N119 4.72 15.39 16.55; C120 5.70 14.98 15.56; H121 5.39 17.39 16.68; H122 4.09 17.13 15.51; H123 3.74 17.10 17.26; H124 6.65 15.53 15.67; H125 5.35 15.18 14.53; H126 5.92 13.91 15.64; C127 5.96 13.45 19.07; N128 5.12 12.70 18.15; C129 5.75 11.47 17.74; H130 6.95 13.67 18.64; H131 5.50 14.42 19.32; H132 6.11 12.91 20.02; H133 5.12 10.92 17.02; H134 5.93 10.80 18.59; H135 6.72 11.65 17.25; C136 1.36 15.60 17.98; N137 2.40 14.83 18.63; C138 2.41 14.98 20.07; H139 1.42 15.49 16.89; H140 1.45 16.67 18.20; H141 0.35 15.28 18.29; H142 3.21 14.38 20.51; H143 2.58 16.03 20.36; H144 1.46 14.67 20.52; C145 0.78 12.28 17.17; N146 2.19 11.84 17.21; C147 2.34 10.86 18.29; H148 0.62 13.01 16.37; H149 0.09 11.44 16.98; H150 0.50 12.74 18.12; H151 3.35 10.48 18.33; H152 2.12 11.33 19.26; H153 1.64 10.02 18.18", "the saddle": "In110 2.77 11.29 15.19; O111 2.94 13.42 15.39; H113 3.80 14.10 15.34; Zr117 3.43 13.62 17.46; C118 4.22 16.36 16.04; N119 4.65 14.98 16.22; C120 6.09 14.86 16.13; H121 4.54 17.01 16.87; H122 4.63 16.79 15.11; H123 3.13 16.42 15.97; H124 6.61 15.41 16.93; H125 6.47 15.26 15.17; H126 6.40 13.81 16.19; C127 5.59 13.42 19.25; N128 4.94 12.55 18.28; C129 5.70 11.36 17.99; H130 6.62 13.67 18.94; H131 5.06 14.38 19.33; H132 5.62 12.98 20.25; H133 5.19 10.76 17.23; H134 5.83 10.73 18.88; H135 6.70 11.61 17.61; C136 1.25 15.49 18.03; N137 2.31 14.77 18.72; C138 2.37 15.10 20.12; H139 1.22 15.25 16.96; H140 1.38 16.58 18.11; H141 0.26 15.25 18.44; H142 3.14 14.52 20.63; H143 2.58 16.17 20.29; H144 1.41 14.88 20.62; C145 0.66 12.13 17.12; N146 2.07 11.73 17.23; C147 2.19 10.68 18.24; H148 0.53 12.89 16.34; H149 0.01 11.29 16.85; H150 0.30 12.55 18.07; H151 3.21 10.32 18.31; H152 1.89 11.07 19.23; H153 1.53 9.83 18.02", "the path's end": "In110 2.75 11.32 15.22; O111 2.99 13.43 15.32; H113 4.98 15.00 15.06; Zr117 3.63 13.72 17.12; C118 4.25 16.69 15.91; N119 4.96 15.39 16.00; C120 6.35 15.57 16.45; H121 4.13 17.09 16.92; H122 4.80 17.40 15.29; H123 3.26 16.53 15.47; H124 6.34 15.90 17.50; H125 6.87 16.32 15.85; H126 6.87 14.62 16.39; C127 5.88 13.37 18.99; N128 5.28 12.73 17.84; C129 6.01 11.54 17.46; H130 6.93 13.64 18.81; H131 5.35 14.31 19.23; H132 5.85 12.74 19.89; H133 5.49 11.00 16.66; H134 6.12 10.84 18.30; H135 7.02 11.78 17.10; C136 1.44 15.66 17.74; N137 2.56 14.97 18.36; C138 2.67 15.28 19.76; H139 1.35 15.42 16.68; H140 1.53 16.75 17.82; H141 0.48 15.37 18.22; H142 3.48 14.72 20.24; H143 2.85 16.36 19.93; H144 1.74 15.03 20.30; C145 0.90 12.15 17.43; N146 2.32 11.77 17.34; C147 2.63 10.78 18.37; H148 0.65 12.87 16.65; H149 0.24 11.28 17.30; H150 0.68 12.60 18.40; H151 3.66 10.45 18.28; H152 2.48 11.21 19.37; H153 1.97 9.90 18.30"}, "notes_on_the_results": {"doubts": ["Another proposed path, which might be lower, came to nothing in DFT. It reacted in another way first.", "One of the potential's lowest adsorbed complexes reacted as DFT relaxed it, by this step or another, so there may be a way with no barrier, or a deeper well before the saddle.", "This path's product lies 1.2 eV above the lowest that was found in r²SCAN+rVV10, so the rise to it is this path's alone, and the step's may be far lower.", "The prepared hydroxide is metastable. "]}, "run_times": ["search for the lowest product with the learned potential PET-MAD and D3(BJ), 4 runs (121 to 153 atoms): 471 to 914 s each on 16 vCPUs (AMD EPYC, Intel Xeon).", "first guesses at the step's saddles with the learned potential PET-MAD and D3(BJ), 4 runs (121 to 153 atoms): 348 to 639 s each on 16 vCPUs (AMD EPYC, Intel Xeon).", "relaxations with a learned potential, and not DFT, 5 runs (116 to 153 atoms): 27 to 75 s each on one shared H100.", "checks of the proposed structures with the learned potential PET-MAD and D3(BJ), 5 runs (121 to 153 atoms): 50 to 569 s each on 8 vCPUs (AMD EPYC, Intel Xeon).", "r²SCAN+rVV10 relaxation in VASP, with the learned potential PET-MAD choosing the steps (112 atoms): 765 s on 16 vCPUs (AMD EPYC).", "r²SCAN+rVV10 single point in VASP, after a rough start in RPBE, 31 runs (112 to 153 atoms): 227 to 1,248 s each on 32 vCPUs (AMD EPYC, Intel Xeon).", "r²SCAN+rVV10 relaxation of a molecule in VASP, with the learned potential PET-MAD choosing the steps, 7 runs (3 to 37 atoms): 92 to 2,832 s each on 8 vCPUs (AMD EPYC, Intel Xeon).", "r²SCAN+rVV10 single point of a molecule in VASP, after a rough start in RPBE, 5 runs (3 to 37 atoms): 86 to 301 s each on 8 vCPUs (AMD EPYC, Intel Xeon).", "r²SCAN+rVV10 relaxation in VASP, with the learned potential PET-MAD choosing the steps, 27 runs (116 to 153 atoms): 259 to 3,002 s each on 32 vCPUs (AMD EPYC, Intel Xeon).", "search for the step's paths with the learned potential PET-MAD and D3(BJ) (153 atoms): 4,220 s on 16 vCPUs (Intel Xeon).", "searches for saddles and their ends with a learned potential, and not DFT, 3 runs (153 atoms): 33 to 233 s each on one shared H100.", "turning groups about their bonds, with no energies: 5 s on 4 vCPUs (AMD EPYC).", "r²SCAN+rVV10 search for saddles and their ends in VASP, with the learned potential PET-MAD choosing the steps (153 atoms): 23,117 s on 32 vCPUs (AMD EPYC).", "relaxations with the learned potential PET-MAD and D3(BJ), 2 runs (143 atoms): 159 to 358 s each on 16 vCPUs (AMD EPYC).", "rev-vdW-DF2 single point in VASP, after a rough start in RPBE, 6 runs (116 to 153 atoms): 223 to 1,573 s each on 16 vCPUs (AMD EPYC, Intel Xeon).", "RPBE single point in VASP, after a rough start in RPBE, 6 runs (116 to 153 atoms): 238 to 1,217 s each on 16 vCPUs (AMD EPYC, Intel Xeon).", "HSE06-D3(BJ) single point in VASP, after a rough start in RPBE, 6 runs (116 to 153 atoms): 366 to 3,700 s each on 32 vCPUs (AMD EPYC, Intel Xeon).", "rev-vdW-DF2 single point of a molecule in VASP, after a rough start in RPBE, 2 runs (10 to 37 atoms): 66 to 6,648 s each on 8 vCPUs (AMD EPYC).", "RPBE single point of a molecule in VASP, after a rough start in RPBE, 2 runs (10 to 37 atoms): 33 to 1,437 s each on 8 vCPUs (AMD EPYC).", "HSE06-D3(BJ) single point of a molecule in VASP, after a rough start in RPBE, 2 runs (10 to 37 atoms): 47 to 253 s each on 8 vCPUs (AMD EPYC).", "r²SCAN+rVV10 force constants by finite differences in VASP, 5 runs (116 to 153 atoms): 1,238 to 19,983 s each on 32 vCPUs (AMD EPYC).", "r²SCAN+rVV10 force constants by finite differences in VASP, 2 runs (10 to 37 atoms): 1,930 to 10,023 s each on 8 vCPUs (AMD EPYC)."]}